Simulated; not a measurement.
{"formula": "CsK3H4", "space_group": "I4/mmm", "property": "effective masses", "method": {"name": "r²SCAN+rVV10 without spin–orbit coupling or phonons, as the bare bands' conductivity masses, averaged over each edge's carriers at 300 K", "program": "The DFT code and BoltzTraP2 26.3.1", "known_error": "In our tests against HSE06 with spin–orbit coupling, r²SCAN's mean masses were 8% off for the electrons of 12 semiconductors and 13% off for the holes of nine, which were mostly too light."}, "notes": ["A carrier's mass is the harmonic mean over directions.", "The distance to the next band is the least at one k-point, among the states within 0.1 eV of the edge.", "Coordinates of k are in the reciprocal axes of the conventional cell.", "The remaining notes are on the crystal's structure and ground state.", "The gap in r²SCAN+rVV10 is typically 20 to 30% too narrow, by our tests."], "values": {"electron_mass_mₑ": 0.54, "electron_masses_by_direction_mₑ": {"in the ab plane": 0.54, "along c": 0.52}, "electron_density_of_states_mass_mₑ": 0.87, "effective_density_of_conduction_states_at_300_K_per_cm3": 2e+19, "conduction_bottom_at": "zone-boundary point k = (0.5, 0.5, 0)", "distance_to_the_next_conduction_band_eV": 0.43, "hole_mass_mₑ": 1.2, "hole_masses_by_direction_mₑ": {"in the ab plane": 0.99, "along c": 1.9}, "hole_density_of_states_mass_mₑ": 1.8, "effective_density_of_valence_states_at_300_K_per_cm3": 5.9e+19, "valence_top_at": "zone-boundary point k = (0.5, 0.5, 0)", "distance_to_the_next_valence_band_eV": 0.12}, "structure": {"cell": {"a": 5.863, "c": 11.574}, "sites": [["Cs", "2a", 0, 0, 0], ["K", "2b", 0, 0, 0.5], ["K", "4d", 0, 0.5, 0.25], ["H", "4c", 0, 0.5, 0], ["H", "4e", 0, 0, 0.267]], "relaxed_in": "r²SCAN+rVV10", "starting_structure": "a calculated one from the Alexandria database"}, "ground_state": {"method": "r²SCAN+rVV10", "program": "dft", "energy_above_hull_meV_per_atom": 31, "magnetic_order": "none"}, "run_times": {"this_property": ["r²SCAN+rVV10 single point with band energies, 2 runs (8 atoms, 75 k-points): 8 s (bands at 54 k-points) and 11 s (bands at 30 k-points) on 4 vCPUs (Intel Xeon).", "r²SCAN+rVV10 single point with band energies, 4 runs (8 atoms, 75 k-points): from 6 s (bands at 320 k-points) to 24 s (bands at 123 k-points) on 16 vCPUs (Intel Xeon), summing to 45 s.", "BoltzTraP2, band interpolation and Boltzmann transport (8 atoms, 5 bands, 433 irreducible k-points): 9 s on 4 vCPUs (AMD EPYC).", "Together these used 14 vCPU-minutes."]}}